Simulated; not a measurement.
{"formula": "Re6Se7I4", "space_group": "R3c", "property": "point defect", "of": {"defect": "F on I's site", "site": ["I", "18b", 0.0684, 0.3992, 0.9493]}, "method": {"name": "DD-RSH-CAM supercell at one k-point, with the atoms held where r²SCAN+rVV10 left them after a search in PBEsol, and corrected for its size", "program": "VASP 6.6.1, with our DFT code for the band gap and the permittivities, and pydefect 0.10.1 for the correction"}, "notes": ["Charges from +2 to −2 were calculated, in a supercell of 68 atoms whose images lie 10.3 Å apart. There, at one mean-value k-point, away from Γ, VASP relaxed 16 defect structures with PBEsol, and then, with r²SCAN+rVV10, the best at each charge that the defect held. A relaxation stops, often at its first step in the second functional, once it is predicted to gain under 4 meV more in the first or 8 meV in the second, and that gain is counted. One that runs out of steps may have up to 50 meV left. The size correction (after Kumagai and Oba) uses a static permittivity of 6.3 to 7.3 by axis. Of two sites it is on the one that is lowest at a charge of 0, by 0.03 eV in PBEsol. Its other charges were started only there, and on another site its levels may differ.", "An electron that might trap itself beside it wasn't sought. Only the nearest neighbours are listed, so longer bonds may be left out.", "The remaining notes are on the crystal's structure and ground state.", "The gap in r²SCAN+rVV10 is typically 20 to 30% too narrow, by our tests.", "With spin–orbit coupling a gap in r²SCAN+rVV10 is usually too narrow, so it needn't be nearer the real one than the gap without."], "caution": "Some of these results are doubtful; see the notes after them.", "structure": {"cell": {"a": 10.274, "c": 31.978}, "sites": [["Re", "18b", 0.0175, 0.1544, 0], ["Re", "18b", 0.1561, 0.018, 0.5668], ["Se", "6a", 0, 0, 0.4367], ["Se", "18b", 0.0352, 0.3001, 0.0648], ["Se", "18b", 0.0686, 0.3686, 0.169], ["I", "6a", 0, 0, 0.1397], ["I", "18b", 0.0684, 0.3992, 0.9493]], "relaxed_in": "r²SCAN+rVV10", "starting_structure": "a guess, made by putting other elements into another crystal's structure, and relaxing or resizing it with learned potentials"}, "values": {"host_band_gap_eV": 2.88, "stable_charges": [0, -1], "transition_levels": [{"charges": "0/-1", "above_valence_band_eV": 2.33, "below_conduction_band_eV": 0.55}]}, "ground_state": {"method": "r²SCAN+rVV10", "program": "our DFT code", "energy_above_hull_meV_per_atom": 0, "magnetic_order": "none"}, "notes_on_the_results": {"notes": ["VASP then ran DD-RSH-CAM on three of the defect's structures and on the perfect cell, with the atoms held. Those are the states that were stable in r²SCAN or might become so, and the hybrid hasn't tested any other charge. The valence-band top is the perfect cell's highest level, moved by r²SCAN's step from its k-point to the true top, and the gap of 2.9 eV is DD-RSH-CAM's by our DFT code. These values leave out spin–orbit coupling, which narrows the ground state's gap by 0.29 eV. DD-RSH-CAM's share of exact exchange falls from 100% at short range to 15% at long range, which is the inverse of the crystal's electronic permittivity, and is half way between at 0.4 Å. Where a band edge is made of d levels whose shell isn't full, DD-RSH-CAM's gap can be far too wide: by 1 to 3 eV in the monoxides from MnO to NiO (Liu et al., 2020, J. Phys.: Condens. Matter 32, 015502). In our tests it is 0.7 eV too wide in TiO₂, whose shell is empty, and in LiCoO₂, whose cobalt has no moment, it is 6.5 eV where HSE06 gives 4.2.", "As the Fermi level rises through the gap, the defect's charge goes from 0 to −1. (0/−1) lies 2.33 eV above the valence-band top and 0.55 eV below the conduction-band bottom. No positive state was found to be stable in the gap.", "Counting from the valence-band top, the study from r²SCAN+rVV10's energies, in HSE06's gap of 2.5 eV, has (0/−1) at 2.17 eV. That puts (0/−1) 0.33 eV below HSE06's conduction-band bottom.", "At a charge of 0, it has 2 Re at 2.18 to 2.23 Å, where I had 2 Re at 2.81 Å, and lies 0.9 Å off the site. At a charge of −1, with one unpaired electron and 82% of the atoms' spin on one Re, it has 1 Re at 1.98 Å, where I had 2 Re at 2.81 Å (of which 1 Re is now 3.15 Å away), and lies 0.9 Å off the site.", "At a charge of −1, DD-RSH-CAM leaves a force of 0.9 eV/Å, net of any in the perfect cell, on an atom, so that state might gain up to some tenths of an eV by relaxing.", "The remaining notes are on the crystal's structure and ground state.", "The ground state's band edges weren't searched for again with spin–orbit coupling, so its gap with that may be too wide."], "on_the_method": {"known_error": "This sort of defect wasn't checked systematically, but donors' levels deeper than 0.1 eV were 0.4 eV from measured ones on average, and anion vacancies' 0.2 eV."}}, "run_times": {"this_property": ["Our DFT code, r²SCAN DFPT permittivity and Born charges with their ground state (34 atoms, 16 k-points, further k-points of its own for the field's response): 59 s on 16 vCPUs (AMD EPYC).", "Our DFT code, RPA@r²SCAN dielectric matrix at one q-point with its ground state (34 atoms, 1 k-point, 4,065 empty bands, 100 eV screening cutoff): 2.8 min on 16 vCPUs (AMD EPYC).", "Our DFT code, DD-RSH-CAM single point (34 atoms, 2×2×2 k-mesh): 5.8 min on 32 vCPUs (Intel Xeon).", "Our DFT code, DD-RSH-CAM's screened stand-in single point with band energies (34 atoms, 2×2×2 k-mesh, bands at 1 k-point): 6.5 min on 32 vCPUs (Intel Xeon).", "Our DFT code, r²SCAN single point (34 atoms, 16 k-points): 32 s on 4 vCPUs (Intel Xeon).", "Our DFT code, r²SCAN single point (34 atoms, 50 k-points): 42 s on 16 vCPUs (Intel Xeon).", "Our DFT code, r²SCAN single point with band energies, 3 runs (34 atoms): from 26 s (16 k-points, bands at 19 k-points) to 31 s (16 k-points, bands at 14 k-points) on 16 vCPUs, summing to 84 s.", "Our DFT code, HSE06 single point with band energies (34 atoms, 2×2×2 k-mesh, bands at 1 k-point): 7.7 min on 32 vCPUs (Intel Xeon).", "Our DFT code, r²SCAN DFPT Γ-point phonons, permittivity and Born charges with their ground state (34 atoms, 16 k-points, further k-points of its own for the field's response): 8.0 min on 16 vCPUs (Intel Xeon).", "pydefect, finite-size charge corrections, 16 runs: 2 to 5 s each on 4 vCPUs, summing to 59 s.", "Its runs, timed or not, include those on the perfect crystal, and the semilocal search for the defect's structures."]}}